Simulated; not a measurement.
{"formula": "NiPdGaF6", "space_group": "C2/c", "property": "lattice thermal conductivity", "of": {"temperature_K": 300}, "method": {"name": "the phonons' Boltzmann equation with three-phonon, four-phonon and isotope scattering but none by spins, and wave-like tunnelling between branches, on forces from r²SCAN+U", "program": "The DFT code, phono3py 4.13 and FourPhonon 1.3, with our own scripts for the force constants", "known_error": "In our test of r²SCAN near 300 K on 44 crystals that are bonded in three dimensions, it lay typically 13% above single crystals' measured values and 50% above polycrystals', and one in ten was off by a factor of 2. None of those was a metal or a magnet, or held hydrogen."}, "notes": ["The crystal is taken as perfectly ordered, and any mixing of its elements on one kind of site, as in a solid solution, would usually lower the conductivity, and greatly if their masses differ widely.", "The conductivity is a mean over directions, for the perfect lattice as it is at 0 K, whether or not that survives to this temperature.", "The force constants were fitted to the forces in 40 randomly displaced supercells, with Born charges found by perturbation theory with PBEsol+U, on the crystal as relaxed in that, with a U of 6.2 eV on Ni and 3.5 eV on Pd.", "The forces are those of the antiferromagnetic state that was calculated, at 0 K. Heat that the spins carry is left out, and so is their scattering of phonons. That scattering would lower the lattice's part, above all where the spins are disordered. In our test at 300 K, MnF₂, MnO and MnTe, and NiO and Fe₂O₃ with a U, came out at 0.7 to 1.4 times their measured conductivities, but Cr₂O₃ at 3.4 times.", "The strongest bonds set the cubic forces' share, which says little of a loosely held atom.", "The carriers' medians are weighted by the heat that each mode carries, and that of the free path needn't be the product of the other two. These medians follow whichever modes still carry the heat, so more scattering can raise them.", "The carriers' speed along a direction is only its part that way, and the figures that name no direction are of the mean.", "Branches are counted from the lowest at each wavevector.", "The phonons' mesh has 450 wavevectors, and a listed mode's share of the heat is that of all its equivalent wavevectors together. The modes nearest Γ also stand for the longer waves that the mesh misses, so their shares, and those of the lowest frequencies, depend on the mesh.", "Tunnelling between branches is in the conductivity, and is left out of the shares of the heat and of the medians.", "An element's sites are numbered in the order in which the structure lists them.", "The heat capacity and the diffusivity too are the vibrations' alone.", "Wavevectors q are in the reciprocal axes of the conventional cell.", "The remaining notes are on the crystal's structure and ground state.", "r²SCAN+U can choose the wrong magnetic order, or give one to a crystal that really has none."], "caution": "The crystal's structure or ground state is in some doubt; see the notes after the results.", "values": {"conductivity_W_per_m_K": 3.1, "conductivity_by_axis_W_per_m_K": {"a": 3.8, "b": 4.0, "c": 1.4}, "isotopically_pure_conductivity_W_per_m_K": 3.1, "conductivity_in_100_nm_grains_W_per_m_K": 2.4, "conductivity_by_axis_within_one_100_nm_grain_W_per_m_K": {"a": 3.0, "b": 3.2, "c": 1.2}, "frequency_below_which_heat_is_carried_in_100_nm_grains_cm-1": {"50%": 57, "90%": 197}, "percent_of_heat_by_the_lowest_three_branches_in_100_nm_grains": 51, "lattice_thermal_diffusivity_mm2_per_s": 1.2, "isochoric_heat_capacity_MJ_per_m3_K": 2.63, "heat_carriers": {"median_free_path_nm": 14, "median_speed_km_per_s": 1.8, "median_lifetime_ps": 8.0, "percent_of_heat_capacity_that_carries_half_the_heat": 1.7}, "heat_carriers_along_the_best_direction": {"median_speed_km_per_s": 1.5, "median_lifetime_ps": 8.2, "percent_of_heat_capacity_that_carries_half_the_heat": 1.1}, "heat_carriers_along_the_worst_direction": {"median_speed_km_per_s": 1.1, "median_lifetime_ps": 9.6, "percent_of_heat_capacity_that_carries_half_the_heat": 0.7}, "frequency_below_which_heat_is_carried_cm-1": {"50%": 48, "90%": 160}, "percent_of_heat_by_frequency_cm-1": {"0 to 25": 17, "25 to 50": 35, "50 to 75": 19, "75 to 100": 11, "100 to 125": 4, "125 to 150": 2, "150 to 175": 2, "175 to 200": 1, "200 to 225": 2, "225 to 250": 2, "over 250": 4}, "percent_of_heat_by_branch": {"1": 17, "2": 24, "3": 19, "4": 5, "5": 5, "6": 2, "7 to 54": 27}, "modes_that_carry_the_most_heat": [{"branch": 3, "at": "q = (0, 1/5, 0)", "equivalent_wavevectors": 2, "frequency_cm-1": 34, "speed_km_per_s": 4.4, "lifetime_ps": 33, "percent_of_heat": 3.6}, {"branch": 3, "at": "q = (1/9, 0, 0)", "equivalent_wavevectors": 2, "frequency_cm-1": 36, "speed_km_per_s": 4.8, "lifetime_ps": 20, "percent_of_heat": 2.4}, {"branch": 2, "at": "q = (1/9, 0, 0)", "equivalent_wavevectors": 2, "frequency_cm-1": 16, "speed_km_per_s": 2.3, "lifetime_ps": 82, "percent_of_heat": 2.4}, {"branch": 3, "at": "q = (0, 1/5, 1/5)", "equivalent_wavevectors": 4, "frequency_cm-1": 37, "speed_km_per_s": 3.5, "lifetime_ps": 19, "percent_of_heat": 2.0}, {"branch": 2, "at": "q = (0, 1/5, 0)", "equivalent_wavevectors": 2, "frequency_cm-1": 17, "speed_km_per_s": 2.2, "lifetime_ps": 60, "percent_of_heat": 1.7}, {"branch": 3, "at": "q = (1/9, 0, −1/5)", "equivalent_wavevectors": 2, "frequency_cm-1": 36, "speed_km_per_s": 4.0, "lifetime_ps": 22, "percent_of_heat": 1.6}, {"branch": 2, "at": "q = (1/9, 1/5, 0)", "equivalent_wavevectors": 4, "frequency_cm-1": 23, "speed_km_per_s": 2.3, "lifetime_ps": 32, "percent_of_heat": 1.5}, {"branch": 2, "at": "q = (1/9, 1/5, −1/5)", "equivalent_wavevectors": 4, "frequency_cm-1": 24, "speed_km_per_s": 2.1, "lifetime_ps": 40, "percent_of_heat": 1.5}], "heat_capacity_weighted_anharmonic_linewidth_percent_of_frequency": 2.3, "cubic_forces_at_classical_thermal_displacements_percent_of_harmonic": 21, "four_phonon_percent_of_heat_carrying_phonons_scattering": 13, "tunnelling_percent_of_conductivity": 11}, "structure": {"cell": {"a": 5.18, "b": 9.058, "c": 10.263, "beta": 94.54}, "sites": [["Ni", "4e", 0, 0.3722, 0.25], ["Pd", "4a", 0, 0, 0], ["Ga", "4e", 0, 0.7057, 0.25], ["F", "8f", 0.1499, 0.4538, 0.8523], ["F", "8f", 0.1867, 0.1472, 0.8552], ["F", "8f", 0.2151, 0.2221, 0.3497]], "relaxed_in": "r²SCAN+U (U = 2.4 eV on Ni)", "starting_structure": "a calculated one from the Alexandria database"}, "ground_state": {"method": "r²SCAN+U", "program": "dft", "energy_above_hull_meV_per_atom": 139, "magnetic_order": "antiferromagnetic", "kind_of_order_is_decided_in_this_method": false}, "notes_on_the_results": {"notes": ["The conductivity would be 13% higher without four-phonon scattering, and 1% lower in the relaxation-time approximation.", "Our own correction for the longest sound waves, which phono3py's mesh samples poorly, gives 10% of the conductivity.", "The grains' walls are taken to scatter every phonon. The conductivity in grains includes 0.34 W/(m K) of tunnelling, which was calculated again with the walls' scattering added to the modes' widths. The values by axis within one grain include tunnelling.", "Tunnelling isn't calculated again for the mean values without four-phonon scattering and with one isotope of each element, but is held at 0.34 W/(m K).", "By the fitted force constants, the lowest optical mode at Γ is 46 cm⁻¹, moving the atoms mostly along a, with 47% of its kinetic energy on F (17% on F1 and 17% on F3), 31% on Ga and 22% on Ni; and the lowest mode of the waves that double the cell, at q = (0, 0, 1/2), is 23 cm⁻¹, with 38% of its kinetic energy on F (13% on F1 and 13% on F2), 23% on Ga, 20% on Pd and 19% on Ni. Under 40 cm⁻¹ the fit can be off by tens of cm⁻¹, and can hide a weak instability. A mode can be low because its atoms are heavy, so these shares needn't show which atom is held most loosely.", "A separate calculation of its harmonic spectrum, by frozen waves, found no imaginary mode at its own wavevectors.", "The remaining notes are on the crystal's structure and ground state.", "The crystal's relaxation began in space group P-31c with 18 atoms in the primitive cell, and didn't keep that symmetry.", "The magnetic order is undecided, since the lowest states are too close to rank with confidence.", "The gap depends on the order: in r²SCAN+U and on the same k-points, another state, with a net moment of 1.0 μB per formula unit, has a gap that is 0.08 eV narrower.", "The crystal has moments on Pd, which has no U, and in our tests on such compounds the gap in r²SCAN+U was typically a third of HSE06's."]}, "run_times": {"this_property": ["Drawing of randomly displaced supercells: 2 s on 4 vCPUs (Intel Xeon).", "r²SCAN+U single point, 44 runs (spin-polarised): from 50 s (144 atoms, 4 k-points) to 5.3 min (180 atoms, 9 k-points) on 16 vCPUs (AMD EPYC), summing to 87 min.", "PBEsol+U single point, 2 runs (36 atoms, 24 k-points, spin-polarised): 44 to 48 s each on 4 vCPUs (AMD EPYC).", "PBEsol+U single point (36 atoms, 90 k-points, spin-polarised): 27 s on 16 vCPUs (AMD EPYC).", "PBEsol+U search for the lowest filling of the orbitals (36 atoms, 6 k-points, spin-polarised, light settings): 2.4 min on 4 vCPUs (AMD EPYC).", "PBEsol+U relaxation (36 atoms, 24 k-points, spin-polarised, 7 steps): 38 s on 16 vCPUs (AMD EPYC).", "PBEsol+U single point with band energies, 2 runs (36 atoms, 90 k-points, spin-polarised): 31 s (bands at 15 k-points) and 51 s (bands at 74 k-points) on 16 vCPUs (AMD EPYC).", "PBEsol+U DFPT permittivity and Born charges with their ground state (36 atoms, 45 k-points, further k-points of its own for the field's response, spin-polarised): 1.8 min on 16 vCPUs (AMD EPYC).", "phono3py and FourPhonon, phonon Boltzmann transport with three-phonon scattering and randomly sampled four-phonon processes, after a fit of force constants to given forces (18 atoms, 450 three-phonon q-points): 6.9 min on 16 vCPUs (AMD EPYC).", "Together these used 26 vCPU-hours."]}}